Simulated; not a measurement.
{"formula": "PaNpVO6", "space_group": "P-31c", "property": "Mössbauer parameters", "of": {"nucleus": "237Np"}, "method": {"name": "r²SCAN", "program": "dft", "known_error": "In our tests its isomer shifts missed 6 measured ones by 6 mm/s on average, of a range of 92."}, "notes": ["The parameters are for atoms at rest. They are calculated with harder PAW data than usual. Velocities are for the γ ray of 59.54 keV. They are calculated without the U, on the structure and in the magnetic order that r²SCAN+U gave. The coupling is eQVzz, for the ground level's tabulated quadrupole moment Q of +3886 mb (Stone, IAEA, INDC(NDS)-0833, 2021).", "The isomer shift is against NpAl₂, from the density at the nucleus by a straight line that is fitted to the measured shifts of 6 sites. So few sites, of which only one is in a metal, make the known error itself unsure. The one of Np(VI) was missed by 16 mm/s when it was left out of the fit. We haven't compared this nucleus's calculated couplings with measured ones.", "Spin–orbit coupling is left out, which can move the gradients at and beside Pa and Np. In our tests it moved some heavy elements' by next to nothing, and Bi's in Bi₂Se₃ by over half.", "The gradients are those of the magnetic state, whose order, uneven filling of the orbitals or slight distortion can give a site a gradient or an asymmetry that the structure's symmetry forbids.", "The remaining notes are on the crystal's structure and ground state.", "Few compounds of Pa have been made, so a missing competing phase is likelier than usual.", "The ground state's moments on neptunium are the spins alone, without the orbital moments that spin–orbit coupling brings. The real moments on neptunium, and their order, may be quite different, or they may vanish.", "In our tests on oxides, the gap in r²SCAN with a U missed measured ones by 0.5 eV on average, and was about as often too wide as too narrow.", "r²SCAN+U can choose the wrong magnetic order, or give one to a crystal that really has none."], "caution": "The crystal's structure or ground state is in some doubt; see the notes after the results.", "structure": {"cell": {"a": 5.447, "c": 9.634}, "sites": [["Pa", "2c", "1/3", "2/3", 0.25], ["Np", "2b", 0, 0, 0], ["V", "2d", "2/3", "1/3", 0.25], ["O", "12i", 0.0214, 0.3535, 0.6354]], "relaxed_in": "r²SCAN+U (U = 1 eV on Np and 1 eV on V)", "starting_structure": "a calculated one from the Alexandria database"}, "values": {"sites": {"Np": {"isomer_shift_mm_per_s": -5, "quadrupole_coupling_mm_per_s": null}}}, "ground_state": {"method": "r²SCAN+U", "program": "dft", "energy_above_hull_meV_per_atom": 115, "magnetic_order": "ferromagnetic"}, "notes_on_the_results": {"notes": ["At Np the calculation gives a quadrupole coupling eQVzz of +0.08 mm/s, from Vzz = +0.041 along c and η = 0, with Vzz in 10²¹ V/m².", "No quadrupole coupling is given as a value, since the f shell may be partly filled, and this calculation can't be relied on for which of its orbitals are filled.", "No hyperfine field is given, since at Np it usually comes mostly from the 5f electrons' orbital moment, which needs spin–orbit coupling.", "The remaining notes are on the crystal's structure and ground state.", "The gap depends on the magnetic order: on the k-points of the final runs in r²SCAN+U, an order with opposed spins at +8.4 meV per Np or V atom has a gap about 0.4 eV wider than the given order's.", "The electrons with a U may settle in several states, and this is the lowest that a search found in this cell."]}, "run_times": {"this_property": ["r²SCAN single point (18 atoms, 48 k-points, spin-polarised): 19 s on 4 vCPUs (AMD EPYC).", "r²SCAN single point (18 atoms, 196 k-points, spin-polarised): 18 s on 16 vCPUs (AMD EPYC).", "r²SCAN single point with electric field gradients (18 atoms, 196 k-points, spin-polarised, 800 eV cutoff): 33 s on 16 vCPUs (AMD EPYC).", "Together these used 15 vCPU-minutes."]}}